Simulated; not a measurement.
{"material": "amorphous Al₀.₅Si₀.₅O₀.₇N₀.₇ on Si", "family": "amorphous insulators on silicon, germanium and other cubic channels", "design": {"channel": "Si", "host": "Al", "guest": "Si", "share": 0.5, "nitrogen": 0.5}, "what": "one periodic stack of amorphous Al₀.₅Si₀.₅O₀.₇N₀.₇ and Si(001), with two interfaces", "formula": "Al30N48O49Si118", "method": "A stack is periodic, with two abrupt interfaces on Si(001), and has no native oxide, interlayer, hydrogen or fixed charge. The insulator has just enough extra anions to take the electrons of the faces' cut bonds. The insulator was melted and quenched between the faces by the learned potential PET-MAD, with every mass set to 25 u, under restraints that keep the channel whole, its back bonds free of anions, the anions apart and the film unpolarised. Then r²SCAN relaxed it for up to about eight steps at one k-point, with the channel's inner planes held, and lined up the two sides by the potentials at their atoms. The insulator's edges are medians over 6 cells of the glass alone, which PET-MAD quenched and r²SCAN relaxed. They are from PBE0 with 1/ε∞ of exact exchange, in one snapshot of PET-MAD's zero-point and 300 K vibrations. The channel's edges are HSE06's at r²SCAN's lattice, with the valence edge raised as spin–orbit coupling raises r²SCAN's. The code is our DFT code, but for the channel's lattice and spin–orbit shift and the glass's ε∞, which are VASP's.", "check_against_measurements": {"summary": "This method failed its check, against internal photoemission from one group on 12 channels and photoemission from seven groups on silicon. Between channels, a change in the insulator's conduction edge over the channel's valence edge was 0.68 eV off (root mean square), where 0.5 was allowed and predicting no change gives 0.70. A change of insulator was 0.69 eV off for electrons, against 0.64, and 0.87 for holes, against 0.92. Without silica, both were about twice as far off as predicting no change. Against internal photoemission, the conduction edges of insulators other than silica lay 0.5 eV too low on silicon, on average, and 0.5 eV too high on germanium. Barriers for holes were 0.7 eV too high on average, and Al₂O₃'s and HfO₂'s on silicon 0.9 to 2.3 eV too high. Nine of the alloy channels weren't compared, SiGe among them. The channel's gap, which the barrier for electrons subtracts, is unchecked, as are the density, the permittivity and the bonds.", "properties": {}}, "caveats": ["The potential feels no long-range field, and it sets where the ions near the interface end up, and so the interface's dipole. Melting eight pairs again in r²SCAN moved their mean barriers by up to 0.7 eV, and the standard errors leave that out.", "A stack has a gap if r²SCAN gives it over 0.3 eV at its one k-point. The others are averaged in, and the mean is unsound if they are the majority.", "By our own rule, a cell is partly crystallised if its cations' strongest Bragg peak is over half a perfect crystal's. Glassy ones have 0.15 to 0.4 of it, and some lie between.", "The hybrid's gaps of these glasses can miss those of real films by about 2 eV either way. Silica's is 9.9 eV against a measured 8.9 (Afanas'ev and Stesmans, 2000)."], "against_photoemission": "This very pair wasn't compared. In the check's Si₀.₅₇Hf₀.₄₃O₁.₂₆N₀.₄₉ on Si, the insulator's conduction edge over the channel's valence edge is 0.38 eV above one group's measured value, and the barrier for holes is 0.60 eV above one group's measured value. Nitrogen moves the valence edge, and this design may miss by another amount.", "this_stack": {"electron_barrier_ev": 1.392, "hole_barrier_ev": 3.348, "r2scan_gap_at_one_k_point_ev": 0.094}, "mean_of_all_stacks": {"electron_barrier_ev": 1.445, "hole_barrier_ev": 3.295, "percent_with_a_gap": 50.0}, "partly_crystallised": false, "strongest_bragg_peak_of_the_cations": 0.283, "mean_atom_of_the_channel_faces": {"bonds_to_insulator_anions": 1.875, "bonds_to_insulator_cations": 0.25, "bonds_along_the_face": 0.0, "share_with_under_four_bonds": 0.062}, "largest_force_left_ev_angstrom": 0.085, "quench_ps": 14.4, "structure_from_learned_potential": {"lattice_angstrom": [[10.88, 0.0, 0.0], [0.0, 10.88, 0.0], [0.0, 0.0, 31.807]], "sites_fractional": [["Si", 0.0427, 0.044, 0.4312], ["Si", 0.2461, 0.2605, 0.4278], ["Si", 0.0342, 0.5365, 0.4301], ["Si", 0.2417, 0.7561, 0.4294], ["Si", 0.5301, 0.0304, 0.4227], ["Si", 0.739, 0.2276, 0.4193], ["Si", 0.47, 0.4618, 0.4338], ["Si", 0.7618, 0.7921, 0.4305], ["Si", 0.1255, 0.3863, 0.3848], ["Si", 0.3711, 0.1307, 0.3855], ["Si", 0.1297, 0.8875, 0.3862], ["Si", 0.3765, 0.6221, 0.3902], ["Si", 0.6138, 0.3713, 0.3846], ["Si", 0.888, 0.1214, 0.3827], ["Si", 0.6237, 0.8776, 0.3827], ["Si", 0.8767, 0.6382, 0.3912], ["Si", 0.0042, 0.2557, 0.3418], ["Si", 0.2535, 0.0028, 0.3418], ["Si", 0.0, 0.758, 0.3441], ["Si", 0.2542, 0.5064, 0.3426], ["Si", 0.4974, 0.2487, 0.3407], ["Si", 0.757, 0.9993, 0.3412], ["Si", 0.4983, 0.7435, 0.3438], ["Si", 0.7482, 0.5044, 0.3461], ["Si", 0.125, 0.125, 0.2993], ["Si", 0.375, 0.375, 0.2993], ["Si", 0.125, 0.625, 0.2993], ["Si", 0.375, 0.875, 0.2993], ["Si", 0.625, 0.125, 0.2993], ["Si", 0.875, 0.375, 0.2993], ["Si", 0.625, 0.625, 0.2993], ["Si", 0.875, 0.875, 0.2993], ["Si", 0.0, 0.0, 0.2565], ["Si", 0.25, 0.25, 0.2565], ["Si", 0.0, 0.5, 0.2565], ["Si", 0.25, 0.75, 0.2565], ["Si", 0.5, 0.0, 0.2565], ["Si", 0.75, 0.25, 0.2565], ["Si", 0.5, 0.5, 0.2565], ["Si", 0.75, 0.75, 0.2565], ["Si", 0.125, 0.375, 0.2138], ["Si", 0.375, 0.125, 0.2138], ["Si", 0.125, 0.875, 0.2138], ["Si", 0.375, 0.625, 0.2138], ["Si", 0.625, 0.375, 0.2138], ["Si", 0.875, 0.125, 0.2138], ["Si", 0.625, 0.875, 0.2138], ["Si", 0.875, 0.625, 0.2138], ["Si", 0.0, 0.25, 0.171], ["Si", 0.25, 0.0, 0.171], ["Si", 0.0, 0.75, 0.171], ["Si", 0.25, 0.5, 0.171], ["Si", 0.5, 0.25, 0.171], ["Si", 0.75, 0.0, 0.171], ["Si", 0.5, 0.75, 0.171], ["Si", 0.75, 0.5, 0.171], ["Si", 0.125, 0.125, 0.1283], ["Si", 0.375, 0.375, 0.1283], ["Si", 0.125, 0.625, 0.1283], ["Si", 0.375, 0.875, 0.1283], ["Si", 0.625, 0.125, 0.1283], ["Si", 0.875, 0.375, 0.1283], ["Si", 0.625, 0.625, 0.1283], ["Si", 0.875, 0.875, 0.1283], ["Si", 0.0037, 0.9979, 0.0845], ["Si", 0.2449, 0.2543, 0.0845], ["Si", 0.0027, 0.4998, 0.0866], ["Si", 0.2452, 0.7519, 0.0833], ["Si", 0.494, 0.0081, 0.0867], ["Si", 0.7525, 0.2432, 0.0827], ["Si", 0.509, 0.4982, 0.0844], ["Si", 0.7531, 0.7429, 0.0854], ["Si", 0.1241, 0.3845, 0.0408], ["Si", 0.3708, 0.1315, 0.0423], ["Si", 0.1171, 0.8755, 0.0373], ["Si", 0.3851, 0.6311, 0.0443], ["Si", 0.6337, 0.3719, 0.0388], ["Si", 0.881, 0.1143, 0.0389], ["Si", 0.6291, 0.8841, 0.0495], ["Si", 0.8771, 0.6101, 0.042], ["Si", 0.9937, 0.2612, 0.9973], ["Si", 0.2677, 0.9924, 0.9955], ["Si", 0.9569, 0.7615, 0.9955], ["Si", 0.2793, 0.4949, 0.0003], ["Si", 0.4766, 0.2766, 0.9975], ["Si", 0.7578, 0.9675, 0.9978], ["Si", 0.4898, 0.7898, 0.0055], ["Si", 0.7879, 0.4615, 0.9916], ["N", 0.4935, 0.4302, 0.6351], ["N", 0.0125, 0.9293, 0.7005], ["Al", 0.2875, 0.1696, 0.574], ["N", 0.503, 0.0048, 0.908], ["N", 0.5107, 0.2317, 0.9485], ["Al", 0.076, 0.4414, 0.8961], ["Si", 0.5782, 0.8307, 0.6454], ["Al", 0.4562, 0.8251, 0.7296], ["O", 0.8326, 0.9537, 0.8647], ["N", 0.3482, 0.3695, 0.8148], ["Si", 0.7741, 0.9066, 0.8208], ["Al", 0.362, 0.3384, 0.9246], ["Al", 0.6987, 0.5872, 0.8154], ["Al", 0.0095, 0.6278, 0.6055], ["Al", 0.8177, 0.4666, 0.6589], ["N", 0.9166, 0.5938, 0.5595], ["N", 0.4055, 0.4881, 0.8919], ["Si", 0.7139, 0.7261, 0.9481], ["N", 0.578, 0.7029, 0.7351], ["N", 0.5205, 0.3406, 0.5262], ["Al", 0.5938, 0.0864, 0.7031], ["O", 0.6285, 0.5714, 0.5528], ["Si", 0.2157, 0.3595, 0.7844], ["O", 0.0129, 0.093, 0.84], ["Si", 0.1139, 0.5374, 0.6672], ["O", 0.269, 0.0032, 0.8657], ["Si", 0.7771, 0.5188, 0.5626], ["Al", 0.1773, 0.645, 0.7542], ["N", 0.1485, 0.8556, 0.5642], ["O", 0.9421, 0.315, 0.8717], ["Al", 0.8661, 0.9379, 0.7252], ["O", 0.6922, 0.0514, 0.9618], ["N", 0.4657, 0.1986, 0.6828], ["N", 0.2762, 0.2619, 0.6267], ["Si", 0.8637, 0.1784, 0.6669], ["N", 0.7621, 0.4181, 0.5236], ["Si", 0.1334, 0.2851, 0.6468], ["Si", 0.4382, 0.2855, 0.6358], ["Al", 0.3306, 0.663, 0.6231], ["O", 0.0895, 0.2994, 0.8052], ["N", 0.5264, 0.5745, 0.8092], ["Si", 0.9732, 0.9936, 0.8772], ["N", 0.0007, 0.0047, 0.4834], ["Al", 0.2415, 0.5048, 0.564], ["O", 0.4926, 0.1979, 0.599], ["O", 0.3847, 0.8794, 0.5489], ["Si", 0.0217, 0.8955, 0.5928], ["Si", 0.431, 0.2522, 0.8343], ["Al", 0.4079, 0.3144, 0.724], ["O", 0.7472, 0.7172, 0.8976], ["Si", 0.535, 0.0152, 0.7928], ["O", 0.3766, 0.5893, 0.5742], ["Al", 0.5244, 0.5517, 0.5957], ["N", 0.054, 0.8659, 0.8888], ["Al", 0.539, 0.5342, 0.678], ["N", 0.1684, 0.3107, 0.9188], ["O", 0.1394, 0.644, 0.4409], ["O", 0.9609, 0.5456, 0.6523], ["O", 0.271, 0.3596, 0.5405], ["N", 0.8159, 0.8279, 0.9771], ["N", 0.3352, 0.7904, 0.9092], ["O", 0.0287, 0.1776, 0.677], ["Al", 0.1722, 0.7774, 0.5149], ["O", 0.1525, 0.6109, 0.5298], ["N", 0.7838, 0.0916, 0.7041], ["N", 0.7827, 0.8733, 0.4758], ["N", 0.3799, 0.1422, 0.522], ["O", 0.1384, 0.1268, 0.5491], ["O", 0.0406, 0.6984, 0.7815], ["O", 0.1611, 0.5884, 0.8856], ["Si", 0.1148, 0.1753, 0.9419], ["Al", 0.0064, 0.7696, 0.6875], ["O", 0.9612, 0.2304, 0.5239], ["Si", 0.4524, 0.8675, 0.933], ["Si", 0.4754, 0.5977, 0.7583], ["N", 0.8292, 0.9837, 0.7782], ["O", 0.8021, 0.7549, 0.8124], ["Al", 0.5468, 0.1822, 0.5472], ["O", 0.2685, 0.2755, 0.7458], ["Al", 0.8625, 0.2392, 0.9181], ["N", 0.3926, 0.9001, 0.9842], ["O", 0.5548, 0.3403, 0.8391], ["O", 0.0247, 0.7013, 0.9564], ["N", 0.138, 0.1662, 0.4555], ["O", 0.5108, 0.9577, 0.4702], ["O", 0.2313, 0.0395, 0.6862], ["Si", 0.6131, 0.4561, 0.5106], ["N", 0.1736, 0.5682, 0.6168], ["Si", 0.7148, 0.698, 0.7089], ["O", 0.32, 0.0328, 0.6058], ["N", 0.3647, 0.3776, 0.9829], ["O", 0.3495, 0.6946, 0.7509], ["O", 0.0381, 0.2953, 0.608], ["N", 0.7134, 0.2041, 0.8951], ["Al", 0.9945, 0.1538, 0.5852], ["N", 0.8577, 0.7498, 0.726], ["N", 0.2698, 0.8397, 0.4743], ["N", 0.879, 0.3422, 0.9672], ["O", 0.9751, 0.1078, 0.9179], ["Al", 0.7916, 0.5601, 0.901], ["N", 0.4985, 0.9328, 0.6807], ["O", 0.626, 0.9242, 0.8202], ["O", 0.2999, 0.8159, 0.6286], ["O", 0.8387, 0.1297, 0.6168], ["O", 0.248, 0.5802, 0.9611], ["Si", 0.9703, 0.2322, 0.8274], ["N", 0.1297, 0.6574, 0.6989], ["Si", 0.0674, 0.1382, 0.5035], ["O", 0.8358, 0.2951, 0.4495], ["O", 0.4387, 0.9342, 0.7671], ["N", 0.506, 0.678, 0.6401], ["Al", 0.3073, 0.6205, 0.911], ["O", 0.7106, 0.5552, 0.689], ["O", 0.7533, 0.4842, 0.6105], ["Al", 0.8879, 0.3554, 0.4951], ["Al", 0.2106, 0.9095, 0.9047], ["Al", 0.6695, 0.0106, 0.4877], ["Al", 0.3756, 0.9611, 0.5016], ["Si", 0.8954, 0.6866, 0.7752], ["Al", 0.718, 0.3078, 0.8489], ["Si", 0.379, 0.3014, 0.5076], ["O", 0.6352, 0.9102, 0.6072], ["Si", 0.7684, 0.1263, 0.7675], ["Si", 0.4512, 0.4722, 0.8423], ["N", 0.6116, 0.1152, 0.7601], ["N", 0.4652, 0.4721, 0.726], ["Si", 0.0904, 0.0296, 0.6719], ["Si", 0.0029, 0.6037, 0.5154], ["O", 0.8302, 0.3185, 0.6749], ["N", 0.5652, 0.7735, 0.9564], ["N", 0.8966, 0.9259, 0.5597], ["N", 0.7391, 0.5668, 0.9559], ["O", 0.1877, 0.4977, 0.7716], ["O", 0.8158, 0.56, 0.7779], ["Si", 0.9142, 0.8905, 0.5066], ["O", 0.0009, 0.7573, 0.5011], ["N", 0.9839, 0.4935, 0.4795], ["O", 0.9498, 0.5529, 0.8941], ["N", 0.2042, 0.0447, 0.9491], ["O", 0.7331, 0.4794, 0.8566], ["Si", 0.287, 0.8964, 0.5864], ["O", 0.9912, 0.7772, 0.6273], ["N", 0.673, 0.0777, 0.5385], ["N", 0.8223, 0.2356, 0.8031], ["N", 0.6494, 0.1167, 0.442], ["Si", 0.3975, 0.0641, 0.8739], ["Al", 0.7475, 0.0018, 0.582], ["Si", 0.607, 0.127, 0.9272], ["N", 0.4583, 0.1053, 0.8259], ["Al", 0.3712, 0.0469, 0.6615], ["O", 0.376, 0.2191, 0.8819], ["O", 0.1345, 0.3965, 0.6809], ["N", 0.355, 0.3493, 0.456], ["Al", 0.0397, 0.6965, 0.9019], ["N", 0.0575, 0.0221, 0.6196], ["N", 0.5671, 0.5271, 0.4675], ["O", 0.7062, 0.7956, 0.6703]]}, "structure_after_r2scan": {"lattice_angstrom": [[10.88, 0.0, 0.0], [0.0, 10.88, 0.0], [0.0, 0.0, 31.807]], "sites_fractional": [["Si", 0.0374, 0.0438, 0.4307], ["Si", 0.2415, 0.2613, 0.4272], ["Si", 0.0294, 0.537, 0.43], ["Si", 0.2367, 0.7552, 0.4293], ["Si", 0.5248, 0.0309, 0.4224], ["Si", 0.7357, 0.2262, 0.4195], ["Si", 0.4664, 0.4622, 0.4331], ["Si", 0.7556, 0.7929, 0.4298], ["Si", 0.1208, 0.3871, 0.3849], ["Si", 0.3664, 0.131, 0.3856], ["Si", 0.127, 0.8881, 0.3862], ["Si", 0.3728, 0.6224, 0.3906], ["Si", 0.6115, 0.3712, 0.3852], ["Si", 0.884, 0.1214, 0.3825], ["Si", 0.6172, 0.8783, 0.3819], ["Si", 0.8734, 0.6377, 0.3908], ["Si", 0.0026, 0.2541, 0.3416], ["Si", 0.2523, 0.002, 0.3415], ["Si", 0.9987, 0.7577, 0.3439], ["Si", 0.2521, 0.5055, 0.3426], ["Si", 0.4969, 0.2481, 0.3409], ["Si", 0.7552, 0.9977, 0.341], ["Si", 0.4954, 0.7415, 0.3432], ["Si", 0.746, 0.5026, 0.3456], ["Si", 0.125, 0.125, 0.2993], ["Si", 0.375, 0.375, 0.2993], ["Si", 0.125, 0.625, 0.2993], ["Si", 0.375, 0.875, 0.2993], ["Si", 0.625, 0.125, 0.2993], ["Si", 0.875, 0.375, 0.2993], ["Si", 0.625, 0.625, 0.2993], ["Si", 0.875, 0.875, 0.2993], ["Si", 0.0, 0.0, 0.2565], ["Si", 0.25, 0.25, 0.2565], ["Si", 0.0, 0.5, 0.2565], ["Si", 0.25, 0.75, 0.2565], ["Si", 0.5, 0.0, 0.2565], ["Si", 0.75, 0.25, 0.2565], ["Si", 0.5, 0.5, 0.2565], ["Si", 0.75, 0.75, 0.2565], ["Si", 0.125, 0.375, 0.2138], ["Si", 0.375, 0.125, 0.2138], ["Si", 0.125, 0.875, 0.2138], ["Si", 0.375, 0.625, 0.2138], ["Si", 0.625, 0.375, 0.2138], ["Si", 0.875, 0.125, 0.2138], ["Si", 0.625, 0.875, 0.2138], ["Si", 0.875, 0.625, 0.2138], ["Si", 0.0, 0.25, 0.171], ["Si", 0.25, 0.0, 0.171], ["Si", 0.0, 0.75, 0.171], ["Si", 0.25, 0.5, 0.171], ["Si", 0.5, 0.25, 0.171], ["Si", 0.75, 0.0, 0.171], ["Si", 0.5, 0.75, 0.171], ["Si", 0.75, 0.5, 0.171], ["Si", 0.125, 0.125, 0.1283], ["Si", 0.375, 0.375, 0.1283], ["Si", 0.125, 0.625, 0.1283], ["Si", 0.375, 0.875, 0.1283], ["Si", 0.625, 0.125, 0.1283], ["Si", 0.875, 0.375, 0.1283], ["Si", 0.625, 0.625, 0.1283], ["Si", 0.875, 0.875, 0.1283], ["Si", 0.0034, 0.9975, 0.0847], ["Si", 0.2445, 0.2551, 0.0854], ["Si", 0.0053, 0.4964, 0.0865], ["Si", 0.2462, 0.7488, 0.0833], ["Si", 0.4974, 0.0062, 0.087], ["Si", 0.7524, 0.2406, 0.0828], ["Si", 0.5065, 0.4986, 0.0848], ["Si", 0.7534, 0.7424, 0.085], ["Si", 0.1258, 0.3804, 0.0401], ["Si", 0.367, 0.1272, 0.0449], ["Si", 0.116, 0.872, 0.0384], ["Si", 0.3829, 0.6255, 0.0427], ["Si", 0.6322, 0.3724, 0.0406], ["Si", 0.8793, 0.1115, 0.0386], ["Si", 0.6301, 0.8845, 0.048], ["Si", 0.8772, 0.605, 0.0427], ["Si", 0.9903, 0.2592, 0.9984], ["Si", 0.2645, 0.9905, 0.9974], ["Si", 0.9621, 0.7518, 0.997], ["Si", 0.2842, 0.4808, 0.9989], ["Si", 0.4767, 0.2661, 0.9993], ["Si", 0.7656, 0.9594, 0.996], ["Si", 0.4875, 0.7869, 0.0071], ["Si", 0.7837, 0.4587, 0.9924], ["N", 0.4858, 0.4295, 0.6345], ["N", 0.0014, 0.9305, 0.6995], ["Al", 0.2851, 0.171, 0.5737], ["N", 0.5047, 0.002, 0.911], ["N", 0.5599, 0.1791, 0.9699], ["Al", 0.0643, 0.4465, 0.8946], ["Si", 0.5691, 0.8318, 0.6457], ["Al", 0.4468, 0.8294, 0.731], ["O", 0.8295, 0.9559, 0.8635], ["N", 0.3413, 0.3644, 0.8175], ["Si", 0.7678, 0.9084, 0.8204], ["Al", 0.3237, 0.3642, 0.9208], ["Al", 0.6912, 0.5888, 0.8153], ["Al", 0.004, 0.6303, 0.6046], ["Al", 0.8095, 0.4698, 0.6586], ["N", 0.9089, 0.5943, 0.5595], ["N", 0.3964, 0.4976, 0.8895], ["Si", 0.7116, 0.7234, 0.9502], ["N", 0.5693, 0.7072, 0.7351], ["N", 0.5143, 0.34, 0.5262], ["Al", 0.5842, 0.0882, 0.7036], ["O", 0.6218, 0.5727, 0.5521], ["Si", 0.2112, 0.3601, 0.7856], ["O", 0.0073, 0.0967, 0.8391], ["Si", 0.1047, 0.5384, 0.6672], ["O", 0.2676, 0.0179, 0.8705], ["Si", 0.7693, 0.5197, 0.5625], ["Al", 0.1696, 0.6453, 0.7547], ["N", 0.1405, 0.8562, 0.5641], ["O", 0.9311, 0.3182, 0.8711], ["Al", 0.8554, 0.939, 0.7243], ["O", 0.731, 0.0198, 0.9504], ["N", 0.4561, 0.1987, 0.6823], ["N", 0.2658, 0.2636, 0.6267], ["Si", 0.8529, 0.1802, 0.6662], ["N", 0.7558, 0.4172, 0.5242], ["Si", 0.1232, 0.2865, 0.6464], ["Si", 0.4271, 0.2861, 0.6352], ["Al", 0.3241, 0.6629, 0.6224], ["O", 0.0811, 0.3038, 0.805], ["N", 0.5196, 0.5761, 0.8081], ["Si", 0.9695, 0.9968, 0.8764], ["N", 0.9958, 0.0044, 0.4833], ["Al", 0.2342, 0.5038, 0.5638], ["O", 0.4749, 0.1982, 0.5973], ["O", 0.3781, 0.8821, 0.5493], ["Si", 0.013, 0.897, 0.5922], ["Si", 0.4302, 0.2544, 0.8388], ["Al", 0.4001, 0.3167, 0.7234], ["O", 0.7432, 0.7199, 0.8995], ["Si", 0.5262, 0.0188, 0.7947], ["O", 0.3691, 0.5881, 0.5738], ["Al", 0.5174, 0.5507, 0.5948], ["N", 0.0516, 0.8703, 0.8881], ["Al", 0.5311, 0.5346, 0.677], ["N", 0.1554, 0.314, 0.9162], ["O", 0.1347, 0.6435, 0.4418], ["O", 0.9527, 0.5482, 0.6518], ["O", 0.2658, 0.3587, 0.5407], ["N", 0.8191, 0.8139, 0.9804], ["N", 0.3291, 0.7942, 0.9103], ["O", 0.0174, 0.1791, 0.6765], ["Al", 0.1648, 0.7771, 0.5147], ["O", 0.1434, 0.6106, 0.5307], ["N", 0.7739, 0.0949, 0.7043], ["N", 0.7763, 0.8737, 0.4755], ["N", 0.3734, 0.1418, 0.5209], ["O", 0.1343, 0.1285, 0.549], ["O", 0.0321, 0.6972, 0.7818], ["O", 0.1533, 0.5934, 0.8842], ["Si", 0.1097, 0.1768, 0.9422], ["Al", 0.9982, 0.77, 0.6874], ["O", 0.9547, 0.2277, 0.525], ["Si", 0.4494, 0.8648, 0.9351], ["Si", 0.4676, 0.6006, 0.7575], ["N", 0.8202, 0.9844, 0.7774], ["O", 0.7936, 0.756, 0.8122], ["Al", 0.5381, 0.1807, 0.5462], ["O", 0.2626, 0.2786, 0.7463], ["Al", 0.8583, 0.2394, 0.9192], ["N", 0.3878, 0.8958, 0.9859], ["O", 0.5519, 0.345, 0.8392], ["O", 0.035, 0.7036, 0.9566], ["N", 0.1322, 0.1668, 0.4551], ["O", 0.5051, 0.9573, 0.4698], ["O", 0.2195, 0.0411, 0.6859], ["Si", 0.6071, 0.4551, 0.5103], ["N", 0.167, 0.5684, 0.6172], ["Si", 0.7062, 0.6999, 0.7091], ["O", 0.3095, 0.0329, 0.6064], ["N", 0.3703, 0.3613, 0.9782], ["O", 0.3417, 0.6976, 0.7508], ["O", 0.0278, 0.2985, 0.6078], ["N", 0.708, 0.2066, 0.8962], ["Al", 0.9878, 0.1579, 0.5836], ["N", 0.8495, 0.7504, 0.726], ["N", 0.2644, 0.8382, 0.4746], ["N", 0.8752, 0.3405, 0.9683], ["O", 0.9739, 0.1105, 0.9168], ["Al", 0.7844, 0.5628, 0.9014], ["N", 0.4886, 0.9337, 0.6814], ["O", 0.62, 0.9274, 0.8208], ["O", 0.2919, 0.8151, 0.6282], ["O", 0.828, 0.1305, 0.6166], ["O", 0.2492, 0.5523, 0.9562], ["Si", 0.9621, 0.2352, 0.8269], ["N", 0.1194, 0.6566, 0.6997], ["Si", 0.0632, 0.1376, 0.5032], ["O", 0.8316, 0.2902, 0.4508], ["O", 0.4297, 0.9376, 0.769], ["N", 0.4992, 0.678, 0.6395], ["Al", 0.2995, 0.6264, 0.9093], ["O", 0.702, 0.5577, 0.6889], ["O", 0.7427, 0.4892, 0.6107], ["Al", 0.8822, 0.3545, 0.4956], ["Al", 0.2063, 0.9152, 0.9064], ["Al", 0.6628, 0.0106, 0.4872], ["Al", 0.3693, 0.9587, 0.5009], ["Si", 0.887, 0.6871, 0.7749], ["Al", 0.7151, 0.3102, 0.8499], ["Si", 0.3734, 0.3018, 0.5068], ["O", 0.6271, 0.9124, 0.608], ["Si", 0.7593, 0.1276, 0.7672], ["Si", 0.4447, 0.4748, 0.8408], ["N", 0.6016, 0.1165, 0.7608], ["N", 0.4578, 0.4748, 0.7253], ["Si", 0.0792, 0.0311, 0.6709], ["Si", 0.9944, 0.6035, 0.5151], ["O", 0.8208, 0.321, 0.6738], ["N", 0.5624, 0.7709, 0.9579], ["N", 0.8877, 0.9252, 0.5593], ["N", 0.7347, 0.5635, 0.9566], ["O", 0.19, 0.5006, 0.7736], ["O", 0.8069, 0.5609, 0.7776], ["Si", 0.9073, 0.8915, 0.5062], ["O", 0.993, 0.7573, 0.5011], ["N", 0.9778, 0.4924, 0.4795], ["O", 0.9424, 0.5586, 0.8945], ["N", 0.1998, 0.047, 0.9514], ["O", 0.7272, 0.4832, 0.8566], ["Si", 0.2787, 0.897, 0.5862], ["O", 0.984, 0.7789, 0.6271], ["N", 0.6647, 0.0769, 0.5384], ["N", 0.8142, 0.2364, 0.8031], ["N", 0.6437, 0.1169, 0.4418], ["Si", 0.3996, 0.0702, 0.8794], ["Al", 0.7397, 0.0023, 0.5817], ["Si", 0.6242, 0.1083, 0.9294], ["N", 0.4568, 0.108, 0.8304], ["Al", 0.3603, 0.0465, 0.6618], ["O", 0.3917, 0.228, 0.8897], ["O", 0.1231, 0.3972, 0.681], ["N", 0.3499, 0.3499, 0.4556], ["Al", 0.0346, 0.7018, 0.9019], ["N", 0.0463, 0.0248, 0.6188], ["N", 0.5586, 0.5276, 0.4683], ["O", 0.6973, 0.799, 0.671]]}, "definitions": "The barrier for holes is the channel's valence edge less the insulator's, and that for electrons is the insulator's conduction edge less the channel's. By our own rule, the glass's valence edge passes over one filled level for every 20 anions, which in oxides usually puts it 0.2 to 0.7 eV under the highest, and with nitrogen can put it further. Its conduction edge passes over up to as many empty levels that are spread over fewer than ten atoms.", "run_times": ["r²SCAN and HSE06 on the channel's crystal in our DFT code (8 atoms): 26 s on 16 vCPUs (Intel Xeon).", "melt, quench and vibrations of the glass with PET-MAD, 6 runs (125 atoms): 3,149 to 3,242 s each on 4 vCPUs (AMD EPYC).", "r²SCAN relaxation of the glass in our DFT code, 6 runs (125 atoms): 119 to 479 s each on 16 vCPUs (AMD EPYC).", "levels of the glass in our DFT code, once with HSE06 and twice with dielectric-dependent PBE0, 6 runs (125 atoms): 176 to 347 s each on 16 vCPUs (AMD EPYC, Intel Xeon).", "melt and quench of the insulator on the channel with PET-MAD, 10 runs (245 atoms): 767 to 2,510 s each on 16 vCPUs (AMD EPYC, Intel Xeon).", "r²SCAN relaxation of the stack in our DFT code, 10 runs (245 atoms): 85 to 285 s each on 16 vCPUs (AMD EPYC, Intel Xeon)."]}